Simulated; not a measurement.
{"formula": "MgZnS2", "space_group": "P3m1", "property": "electronic permittivity and Born charges", "method": {"name": "HSE06 perturbation theory, with the ions held, on the structure from r²SCAN", "program": "dft", "known_error": "In our tests of HSE06 on 19 crystals without moments, the electronic permittivity was typically 2% from the measured one, and at worst 35% too low."}, "notes": ["The indices and the reflectance, at normal incidence, hold well below the gap and above the vibrations, and the polarisability is by Clausius and Mossotti's relation. A single permittivity is a mean over directions, and the single index and the reflectance follow from the mean electronic permittivity. The principal indices are listed lowest first, and the birefringence is their spread.", "Tensors have x along a and y in the plane of a and b, and a Born tensor is that of the atom at its site's listed position, with a row for each direction of the field. An element's sites are numbered in the structure's order.", "The structure's stability wasn't tested in HSE06.", "The remaining notes are on the crystal's structure and ground state.", "The gap in r²SCAN is typically 20 to 30% too narrow, by our tests."], "values": {"electronic_permittivity": 4.4, "refractive_index": 2.1, "principal_refractive_indices": [2.093, 2.101, 2.101], "birefringence": 0.008, "reflectance_below_the_gap": 0.126, "electronic_polarisability_Å3_per_formula_unit": 10.7, "electronic_permittivity_tensor": [[4.41, 0, 0], [0, 4.41, 0], [0, 0, 4.38]], "born_charges_e": [{"site": "Mg", "mean": 1.93, "tensor": [[1.83, 0, 0], [0, 1.83, 0], [0, 0, 2.14]]}, {"site": "Zn", "mean": 2.02, "tensor": [[2.09, 0, 0], [0, 2.09, 0], [0, 0, 1.88]]}, {"site": "S1", "mean": -2.06, "tensor": [[-2.14, 0, 0], [0, -2.14, 0], [0, 0, -1.89]]}, {"site": "S2", "mean": -1.89, "tensor": [[-1.78, 0, 0], [0, -1.78, 0], [0, 0, -2.13]]}]}, "structure": {"cell": {"a": 3.91, "c": 6.384}, "sites": [["Mg", "1a", 0, 0, 0], ["Zn", "1b", "1/3", "2/3", 0.498], ["S", "1a", 0, 0, 0.6145], ["S", "1b", "1/3", "2/3", 0.132]], "relaxed_in": "r²SCAN", "starting_structure": "a calculated one from the Open Quantum Materials Database"}, "ground_state": {"method": "r²SCAN", "program": "dft", "energy_above_hull_meV_per_atom": 32, "magnetic_order": "none"}, "run_times": {"this_property": ["HSE06 single point (4 atoms, 36 k-points): 4 s on 16 vCPUs (AMD EPYC).", "HSE06 DFPT permittivity and Born charges with their ground state (4 atoms, 36 k-points, further k-points of its own for the field's response): 76 s on 16 vCPUs (Intel Xeon).", "Together these used 21 vCPU-minutes."]}}